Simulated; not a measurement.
{"formula": "Hf4ZrMnSb2", "space_group": "I4/mcm", "property": "electric field gradients and quadrupole couplings", "method": {"name": "r²SCAN", "program": "dft", "known_error": "In our tests on 74 crystals, none a known magnet or with a U, 83 quadrupole couplings lay typically 10% from the measured ones, but small ones can be far off, and in four salts with nearly degenerate d orbitals Fe's Mössbauer splittings were mostly 1.6 to 3 times too large."}, "notes": ["The gradients are for atoms at rest. Vzz is the tensor's principal value of largest size. A coupling is the size of eQVzz/h, for the isotope's tabulated quadrupole moment Q (Stone, IAEA, INDC(NDS)-0833, 2021).", "Spin–orbit coupling is left out, which can move the gradients at and beside Hf and Sb. In our tests it moved some heavy elements' by next to nothing, and Bi's in Bi₂Se₃ by over half.", "The gradients are those of the magnetic state, whose order, uneven filling of the orbitals or slight distortion can give a site a gradient or an asymmetry that the structure's symmetry forbids. Where it makes a site's atoms differ, the largest is given. An NQR line leaves out the hyperfine field of that order, which would split it.", "The remaining notes are on the crystal's structure and ground state.", "r²SCAN can give a metal moments that are too large, or that the real one lacks, and can choose the wrong order."], "caution": "Some of these results are doubtful; see the notes after them.", "values": {"sites": {"Hf": {"Vzz_1e21_V_per_m2": 12.0, "asymmetry": 0.39, "isotope": "177Hf", "quadrupole_coupling_size_MHz": 974, "highest_NQR_line_MHz": 205}, "Zr": {"Vzz_1e21_V_per_m2": 6.16, "asymmetry": 0.0, "isotope": "91Zr", "quadrupole_coupling_size_MHz": 26.2, "highest_NQR_line_MHz": 7.87}, "Mn": {"Vzz_1e21_V_per_m2": -0.11, "asymmetry": 0.0, "isotope": "55Mn", "quadrupole_coupling_size_MHz": 0.888, "highest_NQR_line_MHz": 0.266}, "Sb": {"Vzz_1e21_V_per_m2": 14.6, "asymmetry": 0.95, "Vzz_axis": "along c", "isotope": "121Sb", "quadrupole_coupling_size_MHz": 191, "highest_NQR_line_MHz": 51.0}}}, "structure": {"cell": {"a": 10.998, "c": 5.511}, "sites": [["Hf", "16k", 0.0724, 0.2042, 0], ["Zr", "4b", 0, 0.5, 0.25], ["Mn", "4a", 0, 0, 0.25], ["Sb", "8h", 0.1645, 0.6645, 0]], "relaxed_in": "r²SCAN", "starting_structure": "a calculated one, made by putting other elements into a structure from the Materials Project or the Crystallography Open Database and relaxing it with the learned potential PET-OMat"}, "ground_state": {"method": "r²SCAN", "program": "dft", "energy_above_hull_meV_per_atom": 11, "magnetic_order": "ferromagnetic"}, "notes_on_the_results": {"notes": ["By Löwdin's projections, Sb's p orbital along the axis of Vzz holds 1.20 electrons, and the two across it 1.26 each on average. These counts move charge from anions to cations, so they compare only between sites with like neighbours, and to about 0.03 electron. In our tests an imbalance of under 0.2 electron followed the gradient poorly.", "At Hf, Zr and Mn, a coarser mesh of k-points may change the gradient by up to a quarter, or by 0.04 × 10²¹ V/m² where it is small.", "Where the asymmetry is near 1, Vzz's sign and axis say little."]}, "run_times": {"this_property": ["r²SCAN single point with electric field gradients, 2 runs (16 atoms, spin-polarised): 1.9 min (320 k-points) and 3.1 min (648 k-points) on 16 vCPUs (Intel Xeon).", "r²SCAN single point (16 atoms, 320 k-points, spin-polarised): 79 s on 16 vCPUs (AMD EPYC).", "Together these used 1.7 vCPU-hours."]}}